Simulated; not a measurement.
{"formula": "ZnGaSnSb3", "space_group": "Imm2", "property": "Mössbauer parameters", "of": {"nucleus": "121Sb"}, "method": {"name": "r²SCAN+rVV10", "program": "dft", "known_error": "In our tests its isomer shifts missed 16 measured ones by 0.5 mm/s on average, and its quadrupole couplings missed 83 measured ones of various elements, three of them Sb's, by 10% in the median."}, "notes": ["The parameters are for atoms at rest. Velocities are for the γ ray of 37.13 keV. The coupling is eQVzz, for the ground level's tabulated quadrupole moment Q of −543 mb (Stone, IAEA, INDC(NDS)-0833, 2021). A site's number counts its element's sites in the structure's order.", "The isomer shift is against InSb, from the density at the nucleus by a straight line that is fitted to the measured shifts of 16 sites. In our tests that line put InSb itself at +0.47 mm/s, and not at zero. How well it ranks similar crystals hasn't been tested.", "Spin–orbit coupling is left out, which can move the gradients at and beside Sn and Sb. In our tests it moved some heavy elements' by next to nothing, and Bi's in Bi₂Se₃ by over half."], "caution": "The crystal's structure or ground state is in some doubt; see the notes after the results.", "structure": {"cell": {"a": 4.409, "b": 4.43, "c": 18.604}, "sites": [["Zn", "2a", 0, 0, 0], ["Ga", "2a", 0, 0, 0.3469], ["Sn", "2a", 0, 0, 0.6698], ["Sb", "2b", 0, 0.5, 0.265], ["Sb", "2b", 0, 0.5, 0.5769], ["Sb", "2b", 0, 0.5, 0.9253]], "relaxed_in": "r²SCAN+rVV10", "starting_structure": "a calculated one, made by putting other elements into a structure from the Materials Project or the Crystallography Open Database and relaxing it with the learned potential PET-OMat"}, "values": {"sites": {"Sb1": {"isomer_shift_mm_per_s": -0.04, "quadrupole_coupling_mm_per_s": 6.35, "Vzz_1e21_V_per_m2": -14.5, "asymmetry": 0.65, "Vzz_axis": "along b"}, "Sb2": {"isomer_shift_mm_per_s": -0.17, "quadrupole_coupling_mm_per_s": 14.67, "Vzz_1e21_V_per_m2": -33.5, "asymmetry": 0.47, "Vzz_axis": "along a"}, "Sb3": {"isomer_shift_mm_per_s": 0.66, "quadrupole_coupling_mm_per_s": 7.57, "Vzz_1e21_V_per_m2": -17.3, "asymmetry": 0.67, "Vzz_axis": "along b"}}, "mean_isomer_shift_mm_per_s": 0.15}, "ground_state": {"method": "r²SCAN+rVV10", "program": "dft", "energy_above_hull_meV_per_atom": 32, "magnetic_order": "none"}, "notes_on_the_results": {"notes": ["By Löwdin's projections, Sb1's valence shell holds 1.51 s and 3.34 p electrons, of which the p orbital along the axis of Vzz holds 1.20 electrons, and the two across it 1.07 each on average; Sb2's valence shell holds 1.70 s and 3.77 p electrons, of which the p orbital along the axis of Vzz holds 1.58 electrons, and the two across it 1.10 each on average; Sb3's valence shell holds 1.60 s and 3.84 p electrons, of which the p orbital along the axis of Vzz holds 1.50 electrons, and the two across it 1.17 each on average. These counts move charge from anions to cations, so they compare only between sites with like neighbours, and to about 0.03 electron. In our tests such counts followed large changes of a gradient, but not always those of about 10%. In a few test crystals an s electron was worth about −19 mm/s of shift, and a p electron +1.", "The remaining notes are on the crystal's structure and ground state.", "The ground state's bands, in r²SCAN+rVV10, touch or overlap only slightly, and that functional can close a real gap."]}, "run_times": {"this_property": ["r²SCAN+rVV10 single point with electric field gradients, 2 runs (6 atoms): 15 s (1,125 k-points) and 26 s (2,352 k-points) on 16 vCPUs (AMD EPYC).", "r²SCAN+rVV10 single point (6 atoms, 512 k-points): 41 s on 4 vCPUs (Intel Xeon).", "Together these used 14 vCPU-minutes."]}}